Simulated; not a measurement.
{"fragment": "Al(CH3CH(CH2)CH3)", "formula": "AlC4H9", "abbreviations": {"CH3CH(CH2)CH3": "isobutyl, C4H9"}, "face": "IrAl(110)", "about": "Part of a network of reactions for the thermal atomic layer deposition of IrAl on itself. The slab was cut from the crystal at rev-vdW-DF2's lattice (a = 3.006 Å), and is 6.5 Å thick, with its lowest 50% of atoms held and Al and Ir outermost. In rev-vdW-DF2 it had the lowest surface energy, by only 1 to 3%, of 8 endings of 5 low-index faces that aren't polar, each in its smallest cell, at chemical potentials midway between those of the film's equilibria with its two neighbouring solids. In rev-vdW-DF2's tests of this slab with Cl, CO and an adatom, a finer k-mesh than the energies' moved an energy of adsorption by up to 0.04 eV (2.2%), a wider cell (where the site was the same) by 0.02 eV (1.0%), and more held layers by 0.08 eV (4.1%), where the percentages are of those energies' mean size.", "method": "Plane-wave PAW DFT. rev-vdW-DF2 made the structures and vibrations, from starts that learned potentials proposed, and r²SCAN+rVV10, optB88-vdW and RPBE are single points on those structures. optB88-vdW is close kin to rev-vdW-DF2, so their agreement shows little, and RPBE has no dispersion, so it binds large fragments too weakly. A star marks what is adsorbed. Each fragment is alone in its cell on a clean face, where a film that grows is crowded and rough. Energies are electronic, with no zero-point energy unless they say so. The slab is Al32Ir32, with its lowest 32 atoms held, in a cell of 1.02 nm² by 25 Å, with a dipole correction. Its k-mesh is 2×2 shifted for structures and 3×3 for energies, which are extrapolated from a Gaussian smearing of 0.2 eV. Each energy had a search for lower electronic states. rev-vdW-DF2's also tested for a magnet, and the other methods have spin only where it found one. Free molecules and solids were relaxed in rev-vdW-DF2 too, in cells and meshes of their own, and each method has one cutoff for them and the slab. Atoms count as bonded within 1.22 times the sum of their covalent radii plus 0.1 Å, and hollows of different stacking aren't told apart. Wavenumbers are with the slab held still, so by the reduced mass the stretch of a bond to one of its atoms is too low, by up to about half where that atom is much the lighter.", "search": "The learned potential PET-MAD relaxed 112 starts, which were made by docking it at random sites. It then tried 96 changes to the lowest. Another learned potential relaxed 144 more starts. DFT relaxed 5 of the proposed structures.", "known_errors": ["Against 9 binding energies of H, O and small molecules on Ru, Rh and Ir, derived from measurements, the mean absolute error was 0.33 eV (29% of the mean size) in rev-vdW-DF2, 0.49 (43%) in r²SCAN+rVV10, 0.33 (29%) in optB88-vdW and 0.29 (25%) in RPBE. In rev-vdW-DF2, all of them were too strong. RPBE's error is mostly that of NH₃ and two alkanes, which it binds too weakly or not at all. In rev-vdW-DF2, 7 differences between them of over 0.2 eV (0.61 on average) were 25% off, and 100% had the right sign. So rev-vdW-DF2 missed our pass mark (0.2 eV and 25%, with differences under 50% off and 85% right in sign). Trends between faces are barely tested. No measured case had a halogen, a precursor or a large ligand, or was on Mo or a compound.", "In all 26 whole reactions that were checked against tabulated enthalpies (of metal halides, carbonyls and RuO₄), all four methods put the way from the gaseous precursor to the film too far uphill, by a mean 1.6 to 1.9 eV a molecule (47% to 57% of the mean size). Their spread doesn't show this error, and how it's shared among the steps is unknown.", "A random 75 early fragments were searched again, about three times as hard and from another seed. In rev-vdW-DF2 that found a state over 0.1 eV lower (3% of a mean formation energy) in 6 of them, by at most 0.8 eV. The larger ones among them had had about 50 to 65 starts on PET-MAD, where later ones have 112."], "first_starts_that_became_something_else_on_PET-MAD": {"Al* + CH3CH(CH2)CH3*": 5}, "formation_energy_eV": {"reaction": "Al(solid) + 4 CH4(g) → Al(CH3CH(CH2)CH3)* + 3.5 H2(g)", "rev-vdW-DF2": 0.51, "r²SCAN+rVV10": 0.63, "optB88-vdW": 0.4, "RPBE": 1.55, "range": "1.15 eV, 149% of their mean size (0.23 eV without RPBE)", "signs": "agree"}, "in_rev-vdW-DF2": {"bonded": "Al to 2 Al and 2 Ir", "bonds_to_the_slab_Å": {"Al1–Ir(s)": [2.47, 2.47], "Al1–Al(s)": [2.91, 2.91]}, "own_bonds_Å": {"Al1–C2": 1.97, "C2–C5": 1.54, "C5–C7": 1.53, "C5–C11": 1.53}, "bader_charge_e": 1.22, "bader_charges_e": {"Al1": 1.92, "C2": -0.69, "C5": 0.09, "C7": 0.01, "C11": 0.02}, "work_function_eV": {"clean": 5.22, "with_it": 4.72}, "d_band_centre_of_the_bonded_atoms_when_clean_eV": -1.69, "largest_move_of_a_slab_atom_Å": 0.12, "wavenumbers_cm-1": "10 42 51 86 97 175 198 237 243 282 339 361 488 612 632 787 897 940 945 992 1000 1153 1161 1177 1290 1316 1349 1365 1386 1429 1439 1448 1454 2878 2901 2910 2920 2940 2973 2983 2998 3001", "structure_Å": "Al1 0.00 0.00 1.81; C2 -0.05 -0.04 3.78; H3 -0.16 -1.10 4.06; H4 -1.00 0.45 4.08; C5 1.13 0.60 4.52; H6 0.97 0.47 5.61; C7 1.22 2.11 4.25; H8 2.03 2.57 4.83; H9 1.42 2.30 3.18; H10 0.28 2.62 4.51; C11 2.45 -0.10 4.17; H12 3.29 0.32 4.74; H13 2.68 0.04 3.09; H14 2.40 -1.18 4.36; Al(s) -1.80 1.27 -0.10; Al(s) 1.79 -1.27 -0.10; Ir(s) -0.87 -1.22 -0.15; Ir(s) 0.86 1.22 -0.16"}, "run_times": ["a search for a fragment's poses with the learned potential PET-MAD (78 atoms): 417 s on 16 vCPUs (AMD EPYC).", "relaxations with a learned potential, and not DFT (78 atoms): 30 s on one shared H100.", "rev-vdW-DF2 relaxation of a slab, 6 runs (64 to 78 atoms): 18 to 528 s each on 16 vCPUs (AMD EPYC, Intel Xeon).", "rev-vdW-DF2 single point on a slab, with a search for lower electronic states, 3 runs (64 to 78 atoms): 13 to 237 s each on 16 vCPUs (AMD EPYC).", "r²SCAN+rVV10 single point on a slab, with a search for lower electronic states, 2 runs (64 to 78 atoms): 79 to 120 s each on 16 vCPUs (AMD EPYC, Intel Xeon).", "optB88-vdW single point on a slab, with a search for lower electronic states, 2 runs (64 to 78 atoms): 30 to 36 s each on 16 vCPUs (AMD EPYC).", "RPBE single point on a slab, with a search for lower electronic states, 2 runs (64 to 78 atoms): 19 to 103 s each on 16 vCPUs (AMD EPYC, Intel Xeon).", "rev-vdW-DF2 force constants of an adsorbate by finite differences in the DFT code, 3 runs (78 atoms): 231 to 1,694 s each on 16 vCPUs (AMD EPYC, Intel Xeon)."]}